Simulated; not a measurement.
{"material": "amorphous SiO₂/largely crystalline HfO₂ with an oxide layer of 75% Be and 25% Sr", "family": "dipole layers between amorphous silica and largely crystalline hafnia", "design": {"dopant": "Be", "codopant": "Sr", "share": 25}, "added_cations_1e14_per_cm2": {"Be": 5.44, "Sr": 1.81}, "method": "Learned potentials made this structure. NEP89 quenched the two films, and PET-MAD relaxed them, and then, with every mass set to 25 u, melted the middle of the stack at 5000 K, held it at 3200 K for 4.5 ps, cooled it to 1400 K in 9 ps and then to 100 K, and relaxed it. r²SCAN at 500 eV (PAW, Γ point, dipole correction) then relaxed it for up to 12 steps, towards 0.12 eV/Å. Atoms tagged 0 stayed where the potentials put them, and those tagged 2 moved as one body. The undoped stacks' and crystalline oxides' values were calculated beforehand in the DFT code, with the same PAW files. A threshold shift is the vacuum step of a blank, which is the same stack with a layer of HfO₂, less this stack's.", "check_against_measurements": "This method missed its check: for six elements, differences between mean shifts were 0.32 V off, where 0.25 was allowed and predicting no change gives 0.44. That supports a large change's direction, and not its size. The other quantities are unchecked. No measured shift was compared for Be. Measured with Sr alone, in other stacks: the most negative of five caps of unknown dose (Kirsch et al., Applied Physics Letters, 2008), whose shifts were 0.25 to 0.6 V in size (Sivasubramani et al., VLSI Symposium 2007).", "limits": "There is no silicon channel, gate metal or fixed charge, and the layer was put at the interface by hand. The potentials have no explicit long-range electrostatics. PET-MAD's energies favour large dipoles more than r²SCAN's do, so it probably exaggerates differences between layers. The slab's free faces can set its gap. The melt's height is fixed by an assumed volume for each oxide, which the added thickness mostly repeats.", "note": "This is one small glass. Its step scatters from glass to glass by 0.6 to 1.2 V, depending on the layer, so only the mean of many is a prediction. A state's shares are as the DFT code divides it among the atoms, and another division would give other shares.", "zero_of_the_shifts": "The blank only adds HfO₂ to HfO₂, which should shift nothing, yet its vacuum step lies 0.26 ± 0.05 V from that of the stack with no layer, for an unknown cause. So the zero of these shifts is unsure by about that much, and those from the blank were mostly more negative than the measured ones.", "threshold_shift_of_all_cells_V": {"mean": -0.321, "standard_error": 0.072, "cells": 128, "mean_from_the_stack_with_no_layer": -0.056}, "r2SCAN": {"vacuum_step_hafnia_less_silica_eV": -2.003, "slab_gap_eV": 2.863, "highest_filled_state_shares": {"O": 0.95, "Si": 0.03, "Hf": 0.0, "Be": 0.0, "Sr": 0.02}, "lowest_empty_state_shares": {"O": 0.38, "Si": 0.0, "Hf": 0.62, "Be": 0.0, "Sr": 0.0}, "threshold_shift_V": 0.433, "largest_force_left_eV_per_angstrom": 0.085, "dopants": {"Be": {"effective_coordination_number": 3.23, "oxygen_bond_angstrom": 1.591, "share_of_its_oxygens_on_Si": 0.44, "share_of_its_oxygens_on_Hf": 0.69}, "Sr": {"effective_coordination_number": 4.62, "oxygen_bond_angstrom": 2.526, "share_of_its_oxygens_on_Si": 0.6, "share_of_its_oxygens_on_Hf": 0.6}}, "Si_O_Si_bridges": 40, "oxygens_on_one_Si": 16, "O_O_bonds": 0}, "structure_from_the_learned_potentials": {"cell_angstrom": [10.5, 10.5, 28.0], "elements": "O Si Si O O Si Si O O Si O O O O O O Si Si O O O O O Si O O O O O Si O O Si Si Si O O O O O Si O Si O O Si O Si O O O O O O Si Si Si O Si O Si O O O O O Si Si Si O O O O O O O Hf O O Hf Hf O Hf O Hf O O Hf O O O Hf O O Hf O Hf O O Hf O O O O Hf O O O Hf Hf O O O Hf O Hf O Hf O O O Hf O Hf O Hf O O O Hf O O Hf O O Hf O Hf O O O Hf O O Be Be O Sr O O Be Be Be Sr O O O Be O O", "tags": "0111011010010010000011001111000001011000110100110100011000110100110110001221211212112121121222211112112222122112222121112112211212111221221121221111111111111111", "positions_angstrom": [[3.617, 1.126, 7.384], [9.937, 10.337, 15.034], [6.806, 3.409, 11.744], [7.495, 0.662, 9.847], [2.63, 7.328, 5.557], [6.87, 6.477, 12.143], [2.687, 1.647, 11.568], [6.095, 4.151, 5.794], [8.068, 7.576, 12.43], [1.507, 3.139, 6.18], [9.418, 0.23, 6.011], [1.948, 7.99, 10.096], [2.141, 4.634, 5.941], [0.182, 6.115, 6.003], [6.122, 3.188, 10.264], [10.441, 2.784, 5.848], [6.279, 2.517, 5.985], [1.749, 6.162, 6.333], [7.219, 9.412, 6.863], [8.988, 1.961, 7.934], [3.908, 0.682, 11.964], [9.799, 1.336, 14.277], [2.459, 2.173, 5.283], [8.832, 9.543, 6.964], [5.597, 6.555, 13.273], [4.484, 8.815, 10.841], [0.204, 8.074, 11.948], [9.821, 9.047, 14.054], [9.32, 8.074, 6.568], [2.61, 7.685, 8.653], [4.846, 8.746, 6.324], [6.202, 2.205, 7.583], [6.778, 5.261, 6.785], [4.162, 7.468, 13.531], [9.443, 6.507, 6.939], [10.005, 1.533, 10.112], [2.875, 3.101, 12.36], [1.699, 2.822, 7.775], [9.465, 6.393, 8.571], [7.808, 2.2, 5.533], [9.328, 8.697, 12.534], [6.027, 6.666, 10.779], [3.26, 8.761, 6.101], [1.063, 5.72, 11.357], [5.09, 1.649, 5.268], [9.194, 1.832, 6.309], [2.744, 1.839, 9.942], [4.83, 9.868, 12.026], [9.324, 9.931, 8.462], [7.478, 4.957, 11.964], [3.969, 6.852, 8.967], [2.619, 8.9, 7.578], [6.53, 4.688, 8.285], [4.538, 9.051, 13.424], [2.564, 3.737, 13.806], [3.077, 2.262, 8.411], [6.088, 8.315, 7.23], [6.265, 6.781, 6.74], [1.537, 7.262, 11.502], [1.328, 1.034, 12.118], [3.602, 1.123, 5.753], [2.864, 7.217, 12.537], [8.343, 5.433, 6.44], [1.749, 6.509, 7.941], [5.756, 3.434, 12.973], [10.247, 3.59, 12.0], [5.746, 3.326, 8.662], [8.904, 0.848, 9.149], [5.082, 7.619, 9.92], [5.972, 8.356, 8.863], [3.092, 10.142, 5.25], [4.138, 3.494, 8.511], [6.323, 0.6, 17.082], [0.213, 7.85, 20.726], [0.262, 9.601, 22.681], [9.327, 0.73, 18.378], [1.628, 9.599, 21.206], [4.028, 6.638, 18.233], [7.555, 5.558, 15.488], [6.877, 2.592, 21.225], [0.354, 7.657, 18.553], [5.465, 0.847, 20.736], [0.513, 4.39, 18.433], [1.481, 5.99, 19.122], [9.468, 4.343, 22.317], [1.856, 4.518, 16.802], [8.32, 9.597, 22.746], [3.182, 6.168, 16.586], [7.826, 2.156, 12.027], [7.988, 4.342, 20.938], [5.113, 2.499, 15.416], [6.876, 6.093, 21.224], [3.063, 9.597, 22.74], [8.322, 6.096, 22.746], [1.627, 2.598, 21.203], [6.618, 9.676, 19.191], [5.366, 8.014, 18.647], [6.594, 2.452, 19.17], [0.75, 10.248, 15.978], [6.88, 9.594, 21.22], [2.027, 2.707, 15.001], [4.055, 9.528, 18.386], [5.506, 2.592, 22.697], [5.461, 4.342, 20.738], [1.626, 6.099, 21.206], [2.743, 7.85, 20.922], [1.779, 7.747, 17.044], [7.991, 7.844, 20.933], [9.467, 7.845, 22.316], [7.85, 6.452, 17.302], [7.599, 4.334, 17.556], [5.462, 7.838, 20.737], [8.321, 2.592, 22.75], [9.469, 0.846, 22.315], [5.507, 6.091, 22.697], [2.24, 9.806, 17.262], [0.211, 4.348, 20.725], [5.116, 0.926, 18.548], [7.708, 3.03, 15.081], [9.09, 8.243, 17.832], [0.264, 2.598, 22.682], [5.93, 4.242, 14.781], [9.746, 5.862, 17.958], [4.21, 4.346, 22.318], [5.506, 9.595, 22.687], [5.856, 4.195, 18.572], [6.656, 6.186, 19.036], [2.745, 0.847, 20.92], [0.918, 2.506, 19.008], [4.21, 7.846, 22.318], [4.863, 4.735, 16.727], [3.319, 0.987, 17.038], [3.544, 2.905, 16.455], [2.741, 4.351, 20.922], [0.263, 6.096, 22.683], [8.006, 10.047, 17.676], [0.216, 0.852, 20.724], [4.211, 0.845, 22.317], [4.247, 2.859, 18.397], [8.902, 10.156, 11.937], [7.994, 0.845, 20.93], [9.94, 1.66, 12.075], [3.064, 2.598, 22.733], [3.064, 6.1, 22.738], [0.881, 3.895, 15.43], [7.488, 0.417, 11.349], [3.795, 7.25, 15.083], [10.268, 4.442, 9.547], [1.203, 4.684, 13.918], [3.744, 4.562, 14.547], [9.196, 2.568, 15.068], [8.276, 4.135, 16.112], [10.448, 1.258, 19.197], [6.557, 0.804, 14.555], [9.936, 3.633, 15.988], [8.49, 10.305, 15.757], [6.328, 10.355, 12.198], [0.579, 4.747, 12.455], [6.59, 8.018, 17.084], [1.25, 9.548, 18.952]]}, "structure_after_r2SCAN": {"cell_angstrom": [10.5, 10.5, 28.0], "elements": "O Si Si O O Si Si O O Si O O O O O O Si Si O O O O O Si O O O O O Si O O Si Si Si O O O O O Si O Si O O Si O Si O O O O O O Si Si Si O Si O Si O O O O O Si Si Si O O O O O O O Hf O O Hf Hf O Hf O Hf O O Hf O O O Hf O O Hf O Hf O O Hf O O O O Hf O O O Hf Hf O O O Hf O Hf O Hf O O O Hf O Hf O Hf O O O Hf O O Hf O O Hf O Hf O O O Hf O O Be Be O Sr O O Be Be Be Sr O O O Be O O", "tags": "0111011010010010000011001111000001011000110100110100011000110100110110001221211212112121121222211112112222122112222121112112211212111221221121221111111111111111", "positions_angstrom": [[3.617, 1.126, 7.384], [9.669, 10.107, 14.977], [6.71, 3.3, 11.751], [7.44, 0.634, 9.802], [2.63, 7.328, 5.557], [6.739, 6.37, 12.146], [2.578, 1.556, 11.521], [6.095, 4.151, 5.794], [7.943, 7.457, 12.416], [1.507, 3.139, 6.18], [9.418, 0.23, 6.011], [1.897, 7.938, 10.082], [2.141, 4.634, 5.941], [0.182, 6.115, 6.003], [6.105, 3.14, 10.246], [10.441, 2.784, 5.848], [6.279, 2.517, 5.985], [1.749, 6.162, 6.333], [7.219, 9.412, 6.863], [8.988, 1.961, 7.934], [3.793, 0.597, 11.97], [9.585, 1.111, 14.249], [2.459, 2.173, 5.283], [8.832, 9.543, 6.964], [5.432, 6.488, 13.217], [4.392, 8.731, 10.807], [0.066, 7.959, 11.837], [9.701, 8.853, 13.969], [9.32, 8.074, 6.568], [2.61, 7.685, 8.653], [4.846, 8.746, 6.324], [6.202, 2.205, 7.583], [6.778, 5.261, 6.785], [4.02, 7.388, 13.494], [9.443, 6.507, 6.939], [9.939, 1.506, 10.116], [2.713, 3.035, 12.268], [1.699, 2.822, 7.775], [9.465, 6.393, 8.571], [7.808, 2.2, 5.533], [9.2, 8.566, 12.444], [5.992, 6.592, 10.739], [3.26, 8.761, 6.101], [0.966, 5.624, 11.323], [5.09, 1.649, 5.268], [9.194, 1.832, 6.309], [2.716, 1.762, 9.909], [4.713, 9.785, 11.978], [9.324, 9.931, 8.462], [7.333, 4.845, 12.028], [3.969, 6.852, 8.967], [2.619, 8.9, 7.578], [6.53, 4.688, 8.285], [4.429, 8.972, 13.388], [2.339, 3.626, 13.711], [3.077, 2.262, 8.411], [6.088, 8.315, 7.23], [6.265, 6.781, 6.74], [1.429, 7.174, 11.442], [1.221, 0.934, 12.072], [3.602, 1.123, 5.753], [2.72, 7.156, 12.514], [8.343, 5.433, 6.44], [1.749, 6.509, 7.941], [5.576, 3.264, 12.904], [10.116, 3.497, 11.993], [5.746, 3.326, 8.662], [8.857, 0.832, 9.128], [5.084, 7.585, 9.895], [5.972, 8.356, 8.863], [3.092, 10.142, 5.25], [4.138, 3.494, 8.511], [5.941, 0.214, 16.921], [-0.226, 7.458, 20.58], [-0.178, 9.21, 22.535], [8.919, 0.336, 18.252], [1.188, 9.208, 21.06], [3.621, 6.312, 18.04], [7.274, 5.242, 15.394], [6.437, 2.201, 21.079], [-0.008, 7.266, 18.395], [5.026, 0.456, 20.59], [0.134, 4.005, 18.215], [1.072, 5.601, 18.982], [9.029, 3.952, 22.171], [1.566, 4.188, 16.68], [7.881, 9.206, 22.6], [2.89, 5.852, 16.341], [7.726, 2.054, 12.036], [7.548, 3.951, 20.792], [4.763, 2.211, 15.27], [6.437, 5.702, 21.078], [2.624, 9.206, 22.595], [7.883, 5.705, 22.6], [1.188, 2.207, 21.058], [6.234, 9.305, 19.042], [4.978, 7.638, 18.507], [6.219, 2.054, 19.022], [0.423, 10.02, 15.981], [6.44, 9.203, 21.074], [1.768, 2.512, 14.804], [3.682, 9.167, 18.293], [5.067, 2.201, 22.551], [5.022, 3.951, 20.592], [1.187, 5.708, 21.06], [2.303, 7.458, 20.776], [1.408, 7.384, 16.87], [7.552, 7.453, 20.787], [9.027, 7.454, 22.17], [7.488, 6.119, 17.207], [7.252, 3.978, 17.449], [5.023, 7.447, 20.592], [7.882, 2.201, 22.604], [9.029, 0.455, 22.169], [5.068, 5.7, 22.551], [1.911, 9.411, 17.163], [-0.228, 3.957, 20.579], [4.747, 0.544, 18.399], [7.445, 2.714, 15.045], [8.718, 7.872, 17.684], [-0.176, 2.207, 22.536], [5.656, 3.954, 14.744], [9.378, 5.509, 17.817], [3.77, 3.955, 22.173], [5.067, 9.204, 22.542], [5.507, 3.814, 18.447], [6.249, 5.82, 18.906], [2.306, 0.456, 20.774], [0.501, 2.127, 18.844], [3.77, 7.454, 22.173], [4.548, 4.396, 16.639], [2.992, 0.618, 16.897], [3.204, 2.531, 16.351], [2.302, 3.96, 20.776], [-0.177, 5.705, 22.537], [7.624, 9.66, 17.515], [-0.224, 0.461, 20.578], [3.772, 0.454, 22.171], [3.891, 2.492, 18.275], [8.791, 10.038, 11.87], [7.554, 0.454, 20.784], [9.83, 1.566, 12.064], [2.625, 2.207, 22.587], [2.625, 5.708, 22.592], [0.626, 3.663, 15.324], [7.402, 0.311, 11.286], [3.613, 7.143, 15.04], [10.167, 4.364, 9.495], [0.995, 4.592, 13.896], [3.508, 4.464, 14.457], [8.93, 2.286, 15.04], [7.976, 3.837, 16.039], [10.042, 0.88, 19.055], [6.269, 0.536, 14.471], [9.682, 3.365, 15.948], [8.188, 9.998, 15.62], [6.218, 10.249, 12.101], [0.409, 4.689, 12.413], [6.217, 7.662, 16.952], [0.882, 9.152, 18.828]]}, "run_times": ["melt and quench of 2 cells with the learned potential PET-MAD, 64 runs (160 atoms): 2,404 to 5,234 s each on 4 vCPUs (AMD EPYC, Intel Xeon).", "r²SCAN relaxation, 128 runs (160 atoms): 104 to 851 s each on 16 vCPUs (AMD EPYC, Intel Xeon).", "HSE06 single point, 4 runs (160 atoms): 372 to 573 s each on 16 vCPUs (AMD EPYC, Intel Xeon)."]}